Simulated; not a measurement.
{"formula": "MgSnP2", "space_group": "I-42d", "property": "lattice thermal conductivity", "of": {"temperature_K": 600}, "method": {"name": "the phonons' Boltzmann equation with three-phonon, four-phonon and isotope scattering, and wave-like tunnelling between branches, on forces from r²SCAN", "program": "The DFT code, phono3py 4.13 and FourPhonon 1.3, with our own scripts for the force constants", "known_error": "In our test of r²SCAN near 300 K on 44 crystals that are bonded in three dimensions, it lay typically 13% above single crystals' measured values and 50% above polycrystals', and one in ten was off by a factor of 2."}, "notes": ["The crystal is taken as perfectly ordered, and any mixing of its elements on one kind of site, as in a solid solution, would usually lower the conductivity, and greatly if their masses differ widely.", "The conductivity is a mean over directions, for the perfect lattice as it is at 0 K, whether or not that survives to this temperature.", "The force constants were fitted to the forces in 140 randomly displaced supercells, with Born charges found by perturbation theory with r²SCAN.", "The strongest bonds set the cubic forces' share, which says little of a loosely held atom.", "The carriers' medians are weighted by the heat that each mode carries, and that of the free path needn't be the product of the other two. These medians follow whichever modes still carry the heat, so more scattering can raise them.", "Branches are counted from the lowest at each wavevector.", "The phonons' mesh has 1,210 wavevectors, and a listed mode's share of the heat is that of all its equivalent wavevectors together. The modes nearest Γ also stand for the longer waves that the mesh misses, so their shares, and those of the lowest frequencies, depend on the mesh.", "Tunnelling between branches is in the conductivity, and is left out of the shares of the heat and of the medians.", "The grains' walls are taken to scatter every phonon. The values by axis within one grain have the bulk crystal's tunnelling.", "Wavevectors q are in the reciprocal axes of the conventional cell.", "The values leave out spin–orbit coupling.", "The remaining notes are on the crystal's structure and ground state.", "The gap in r²SCAN is typically 20 to 30% too narrow, by our tests."], "structure": {"cell": {"a": 5.901, "c": 11.496}, "sites": [["Mg", "4a", 0, 0, 0], ["Sn", "4b", 0, 0, 0.5], ["P", "8d", 0.2537, 0.25, 0.125]], "relaxed_in": "r²SCAN", "starting_structure": "a calculated one from the Materials Project"}, "values": {"conductivity_W_per_m_K": 8.7, "conductivity_by_axis_W_per_m_K": {"a": 8.3, "b": 8.3, "c": 9.7}, "isotopically_pure_conductivity_W_per_m_K": 8.9, "conductivity_in_100_nm_grains_W_per_m_K": 4.2, "conductivity_by_axis_within_one_100_nm_grain_W_per_m_K": {"a": 4.0, "b": 4.0, "c": 4.5}, "frequency_below_which_heat_is_carried_in_100_nm_grains_cm-1": {"50%": 61, "90%": 155}, "percent_of_heat_by_the_lowest_three_branches_in_100_nm_grains": 70, "lattice_thermal_diffusivity_mm2_per_s": 5.5, "isochoric_heat_capacity_MJ_per_m3_K": 1.6, "heat_carriers": {"median_free_path_nm": 110, "median_speed_km_per_s": 2.6, "median_lifetime_ps": 37, "percent_of_heat_capacity_that_carries_half_the_heat": 0.81}, "frequency_below_which_heat_is_carried_cm-1": {"50%": 45, "90%": 107}, "percent_of_heat_by_frequency_cm-1": {"0 to 20": 17, "20 to 40": 26, "40 to 60": 28, "60 to 80": 15, "80 to 100": 4, "100 to 120": 2, "120 to 140": 2, "140 to 160": 2, "over 160": 5}, "percent_of_heat_by_branch": {"1": 33, "2": 33, "3": 18, "4": 3, "5": 1, "6": 1, "7 to 24": 9}, "modes_that_carry_the_most_heat": [{"branch": 1, "at": "q = (1/11, 0, 0)", "equivalent_wavevectors": 4, "frequency_cm-1": 16, "speed_km_per_s": 3.0, "lifetime_ps": 360, "percent_of_heat": 4.6}, {"branch": 2, "at": "q = (1/11, 0, 0)", "equivalent_wavevectors": 4, "frequency_cm-1": 17, "speed_km_per_s": 3.3, "lifetime_ps": 300, "percent_of_heat": 4.5}, {"branch": 3, "at": "q = (1/11, 0, 1/5)", "equivalent_wavevectors": 8, "frequency_cm-1": 43, "speed_km_per_s": 5.1, "lifetime_ps": 43, "percent_of_heat": 2.9}, {"branch": 2, "at": "q = (1/11, 0, 1/5)", "equivalent_wavevectors": 8, "frequency_cm-1": 27, "speed_km_per_s": 3.3, "lifetime_ps": 96, "percent_of_heat": 2.7}, {"branch": 3, "at": "q = (1/11, 0, 0)", "equivalent_wavevectors": 4, "frequency_cm-1": 26, "speed_km_per_s": 5.0, "lifetime_ps": 76, "percent_of_heat": 2.6}, {"branch": 1, "at": "q = (0, 0, 1/5)", "equivalent_wavevectors": 2, "frequency_cm-1": 20, "speed_km_per_s": 3.3, "lifetime_ps": 260, "percent_of_heat": 2.3}, {"branch": 2, "at": "q = (0, 0, 1/5)", "equivalent_wavevectors": 2, "frequency_cm-1": 20, "speed_km_per_s": 3.3, "lifetime_ps": 260, "percent_of_heat": 2.3}, {"branch": 1, "at": "q = (1/11, 0, 1/5)", "equivalent_wavevectors": 8, "frequency_cm-1": 18, "speed_km_per_s": 2.3, "lifetime_ps": 150, "percent_of_heat": 2.0}], "heat_capacity_weighted_anharmonic_linewidth_percent_of_frequency": 1.7, "cubic_forces_at_classical_thermal_displacements_percent_of_harmonic": 25, "four_phonon_percent_of_heat_carrying_phonons_scattering": 15, "tunnelling_percent_of_conductivity": 2}, "ground_state": {"method": "r²SCAN", "program": "dft", "energy_above_hull_meV_per_atom": 0, "magnetic_order": "none"}, "notes_on_the_results": {"notes": ["The conductivity would be 18% higher without four-phonon scattering, and unchanged in the relaxation-time approximation.", "Our own correction for the longest sound waves, which phono3py's mesh samples poorly, gives 13% of the conductivity.", "Tunnelling isn't calculated again for the mean values without four-phonon scattering, with one isotope of each element and in grains, but is held at 0.16 W/(m K).", "By the fitted force constants, the lowest optical mode at Γ is 91 cm⁻¹, moving the atoms mostly perpendicular to c, with 68% of its kinetic energy on Sn, 21% on P and 11% on Mg; and the lowest mode of the waves that double the cell, at q = (1/2, 0, 1/2), is 60 cm⁻¹, with 74% of its kinetic energy on Sn and 22% on P.", "A separate calculation of its harmonic spectrum, by frozen waves, found no imaginary mode at its own wavevectors."]}, "run_times": {"this_property": ["Drawing of randomly displaced supercells: 1 s on 4 vCPUs (AMD EPYC).", "r²SCAN single point, 76 runs: from 8 s to 20 s (both of those: 32 atoms, 12 k-points) on 16 vCPUs (AMD EPYC), summing to 14 min.", "r²SCAN single point, 68 runs: from 12 s (24 atoms, 9 k-points) to 23 s (32 atoms, 9 k-points) on 4 vCPUs (AMD EPYC), summing to 20 min.", "r²SCAN DFPT permittivity and Born charges with their ground state (8 atoms, 75 k-points, 7×7×7 k-mesh for the density and further k-points of its own for the field's response): 2.2 min on 4 vCPUs (Intel Xeon Platinum 8124M).", "phono3py and FourPhonon, phonon Boltzmann transport with three-phonon scattering and randomly sampled four-phonon processes, after a fit of force constants to given forces (8 atoms, 1,210 three-phonon q-points): 2.7 min on 16 vCPUs (AMD EPYC).", "Together these used 6.0 vCPU-hours."]}}